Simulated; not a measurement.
{"formula": "Sr5Ga5Bi", "space_group": "P-6m2", "property": "orbital make-up of the electronic states", "method": {"name": "r²SCAN, with Löwdin's projections of the states", "program": "our DFT code", "known_error": "In our tests on 61 crystals, our DFT code and VASP agreed within 0.05 eV on a centre and 1 point on a share nine times in ten, but another choice of orbitals often changes a share by 10 to 60% of itself, and typically moves a centre by 0.1 eV, or by 0.3 for an early metal's d and 0.7 for a metal's p."}, "notes": ["Our DFT code projects the states on free atoms' orbitals, made orthogonal by Löwdin's method, and our own script averages over energy, so counts and shares are approximate.", "A shell's centre is the mean energy of the middle 80% of its filled states, over all its element's atoms, and its marks are the means around their 10% and 90% points. Its count includes its share of the bonds, so a formally empty shell has one too.", "Energies are from the Fermi level, and states are counted down to −17 eV. A shell may have gaps between its marks, so its centre is a mean and needn't be a level. Weight in a distant band can pull a mark far out, and the centre too.", "Densities of states are of both spins, and are converged to about 5%, except beside narrow peaks and in dips. Those at the Fermi level are averaged over about 0.1 eV, so beside a steep edge they take in its tail.", "The rest of the states lies in shells that aren't named, such as most elements' outer s, or in no orbital, as between the atoms. Most metals' empty p shells aren't projected on, so their neighbours' counts and shares take in part of that weight.", "The empty d shell of Sr is projected on for the shares, and not for the counts.", "The d shell of Sr is wide enough to take in part of the neighbours' states, so its weight at the Fermi level can be too high.", "These states are calculated without spin–orbit coupling, which would split Bi 6p."], "values": {"filled_shells": {"Ga 4s": {"electrons_per_atom": 1.2, "centre_eV": -6.22, "lower_mark_eV": -9.4, "upper_mark_eV": -2.9}, "Ga 4p": {"electrons_per_atom": 2.6, "centre_eV": null, "lower_mark_eV": null, "upper_mark_eV": -0.7}, "Bi 6s": {"electrons_per_atom": 1.8, "centre_eV": -11.08, "lower_mark_eV": -11.2, "upper_mark_eV": -10.7}, "Bi 6p": {"electrons_per_atom": 4.8, "centre_eV": -2.56, "lower_mark_eV": -3.2, "upper_mark_eV": -1.7}}, "states_at_the_fermi_level_per_eV_per_atom": 0.14, "mean_states_per_eV_per_atom_in_ranges_from_the_fermi_level": {"−1.5 to 0 eV": 0.35, "−0.3 to 0 eV": 0.17, "0 to 0.3 eV": 0.25, "0 to 1.5 eV": 0.58}, "shares_at_the_fermi_level_percent": {"Sr 4d": 41, "Ga 4p": 36, "Ga 4s": 5, "Bi 6p": 2, "Bi 6s": 2, "the rest": 14}, "states_at_the_fermi_level_per_eV_per_atom_of_its_element": {"Sr 4d": 0.12, "Ga 4s": 0.014, "Ga 4p": 0.11, "Bi 6s": 0.034, "Bi 6p": 0.037}}, "structure": {"cell": {"a": 5.79, "c": 10.565}, "sites": [["Sr", "1a", 0, 0, 0], ["Sr", "2h", "1/3", "2/3", 0.3309], ["Sr", "2i", "2/3", "1/3", 0.2163], ["Ga", "2g", 0, 0, 0.3101], ["Ga", "3k", 0.8234, 0.1766, 0.5], ["Bi", "1c", "1/3", "2/3", 0]], "relaxed_in": "r²SCAN", "starting_structure": "a calculated one, made by putting other elements into a structure from the Materials Project or the Crystallography Open Database and relaxing it with the learned potential PET-OMat"}, "ground_state": {"method": "r²SCAN", "program": "our DFT code", "energy_above_hull_meV_per_atom": 69, "magnetic_order": "none"}, "notes_on_the_results": {"notes": ["Part of Ga 4p lies far down, among the s bands, which pull its lower mark down to −7.1 eV, and can pull its centre too, which comes out at −2.62 eV, so neither is given as a value.", "Within 1.5 eV of the Fermi level the density of states, per eV and atom and averaged over about 0.1 eV, is highest (0.79) at +0.65 eV. Within 1.5 eV of the Fermi level it is lowest (0.13) at −0.05 eV."]}, "run_times": {"this_property": ["Our DFT code, r²SCAN single point with density of states, 2 runs (11 atoms, 196 k-points, 1,183-point k-mesh for the density of states): 29 to 32 s each on 16 vCPUs (AMD EPYC).", "Of these, the runs added for the analysis of the shells (methods run: r²SCAN) used 8.5 vCPU-minutes.", "Of these, the runs added for the analysis of the Fermi level (methods run: r²SCAN) used 7.7 vCPU-minutes.", "A calculation may also rest on runs that weren't added for it."]}}